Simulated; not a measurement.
{"formula": "Hf4IrCu", "space_group": "P4/mmm", "property": "electric field gradients and quadrupole couplings", "method": {"name": "r²SCAN", "program": "dft", "known_error": "These runs use's own PAW data, which differ from the ground state's."}, "notes": ["The gradients are for atoms at rest. Vzz is the tensor's principal value of largest size. A coupling is the size of eQVzz/h, for the isotope's tabulated quadrupole moment Q (Stone, IAEA, INDC(NDS)-0833, 2021). A site's number counts its element's sites in the structure's order.", "Spin–orbit coupling is left out, which can move the gradients at and beside Hf and Ir. In our tests it moved some heavy elements' by next to nothing, and Bi's in Bi₂Se₃ by over half."], "caution": "Some of these results are doubtful; see the notes after them.", "structure": {"cell": {"a": 3.211, "c": 10.89}, "sites": [["Hf", "2g", 0, 0, 0.3427], ["Hf", "2h", 0.5, 0.5, 0.1541], ["Ir", "1a", 0, 0, 0], ["Cu", "1d", 0.5, 0.5, 0.5]], "relaxed_in": "r²SCAN", "starting_structure": "a calculated one from the Alexandria database"}, "values": {"sites": {"Hf1": {"Vzz_1e21_V_per_m2": 6.91, "asymmetry": 0.0, "isotope": "177Hf", "quadrupole_coupling_size_MHz": 563, "highest_NQR_line_MHz": 121}, "Hf2": {"Vzz_1e21_V_per_m2": -0.74, "asymmetry": 0.0, "isotope": "177Hf", "quadrupole_coupling_size_MHz": 60.5, "highest_NQR_line_MHz": 13.0}, "Ir": {"Vzz_1e21_V_per_m2": -9.8, "asymmetry": 0.0, "Vzz_axis": "along c", "isotope": "191Ir", "quadrupole_coupling_size_MHz": 193, "highest_NQR_line_MHz": 96.7}, "Cu": {"Vzz_1e21_V_per_m2": -3.43, "asymmetry": 0.0, "isotope": "63Cu", "quadrupole_coupling_size_MHz": 18.2, "highest_NQR_line_MHz": 9.11}}}, "ground_state": {"method": "r²SCAN", "program": "dft", "energy_above_hull_meV_per_atom": 58, "magnetic_order": "none"}, "notes_on_the_results": {"notes": ["By Löwdin's projections in the DFT code, Ir's d orbitals hold 8.00 electrons, and dxy + dx²−y² − (dxz + dyz)/2 − dz² is +0.10, with z along the axis of Vzz. These counts move charge from anions to cations, so they compare only between sites with like neighbours, and to about 0.03 electron. A positive imbalance makes Vzz more positive, but uneven p orbitals, which aren't counted, often outweigh it.", "The gradient at Ir is less sure than the known error says.", "At Hf1, Hf2 and Cu, a coarser mesh of k-points may change the gradient by up to a quarter, or by 0.04 × 10²¹ V/m² where it is small."]}, "run_times": {"this_property": ["r²SCAN single point with electric field gradients (6 atoms, 3,380 k-points): 73 s on 4 vCPUs (Intel Xeon).", "r²SCAN single point with electric field gradients on a coarser k-mesh as a check (6 atoms, 1,568 k-points): 60 s on 4 vCPUs (Intel Xeon).", "r²SCAN single point (6 atoms, 726 k-points): 41 s on 4 vCPUs (Intel Xeon).", "Together these used 12 vCPU-minutes."]}}